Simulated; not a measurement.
{"formula": "Cr3RhN", "space_group": "Pm-3m", "property": "a calculation that gave no result", "of": {"calculation": "magnetocrystalline anisotropy", "settings": {"functional": "r2SCAN", "self-consistent": false}}, "method": {"name": "magnetocrystalline anisotropy, for the crystal as relaxed in r²SCAN", "program": "dft"}, "notes": ["The remaining notes are on the crystal's structure and ground state.", "A non-collinear magnetic order, of which none was calculated, may be lower.", "r²SCAN can give a metal moments that are too large, or that the real one lacks, and can choose the wrong order.", "r²SCAN puts the magnetic metals Cr, Fe and Co too low in energy beside many of their compounds, so this crystal's energy above the hull may be too high."], "caution": "The crystal's structure or ground state is in some doubt; see the notes after the results.", "structure": {"cell": {"a": 3.927}, "sites": [["Cr", "3c", 0, 0.5, 0.5], ["Rh", "1a", 0, 0, 0], ["N", "1b", 0.5, 0.5, 0.5]], "relaxed_in": "r²SCAN", "starting_structure": "a calculated one from the Materials Project"}, "ground_state": {"method": "r²SCAN", "program": "dft", "energy_above_hull_meV_per_atom": 69, "magnetic_order": "antiferromagnetic"}, "notes_on_the_results": {"notes": ["The anisotropy is not settled, since the spins' response to spin–orbit coupling comes out unstable. An unstable response may be the method's fault, or the calculated collinear order may be no minimum.", "The remaining notes are on the crystal's structure and ground state.", "In its magnetic order, a distortion strains the crystal by up to 2.6%, which is averaged out in the structure that is given."]}, "run_times": {"this_calculation": ["r²SCAN single point with force-theorem magnetic anisotropy, stopped by an error, 3 runs (10 atoms, 7×7×7 k-mesh, spin-polarised): 16 to 28 s each on 16 vCPUs (AMD EPYC), summing to 60 s."]}}